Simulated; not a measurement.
{"formula": "Cu3WSe4", "space_group": "P-43m", "property": "Bader charges", "method": {"name": "r²SCAN, with Bader's analysis of the density", "program": "our DFT code", "known_error": "In our tests on over 100 crystals, our DFT code's and VASP's mean charges of an element differed by 0.01 e in the median, and by about 0.3 e at most, in perchlorates, where our DFT code's match a calculation with all the electrons."}, "notes": ["A Bader charge is not an oxidation state: in a salt it's usually smaller, and in an alloy it also counts how the atoms share the space.", "Our own script averages the atoms' charges, and gives any maximum of the density on a bond between two like atoms of a non-metal or metalloid to those atoms.", "Electrons between the atoms, as in an electride, count as an atom's unless the density has a maximum there.", "The values leave out spin–orbit coupling.", "The remaining notes are on the crystal's structure and ground state.", "The magnetic orders were compared without spin–orbit coupling, which is strong on W, and can change which is lowest.", "r²SCAN can give a metal moments that are too large, or that the real one lacks, and can choose the wrong order."], "caution": "The crystal's structure or ground state is in some doubt; see the notes after the results.", "values": {"mean_charges_e": {"Cu": 0.4, "W": 1.17, "Se": -0.59}, "mean_basin_volumes_Å3": {"Cu": 14.4, "W": 16.0, "Se": 29.8}}, "structure": {"cell": {"a": 5.631}, "sites": [["Cu", "3c", 0, 0.5, 0.5], ["W", "1b", 0.5, 0.5, 0.5], ["Se", "4e", 0.2514, 0.2514, 0.2514]], "relaxed_in": "r²SCAN", "starting_structure": "a calculated one from the Alexandria database"}, "ground_state": {"method": "r²SCAN", "program": "our DFT code", "energy_above_hull_meV_per_atom": 76, "magnetic_order": "ferromagnetic", "kind_of_order_is_decided_in_this_method": false}, "notes_on_the_results": {"notes": ["The remaining notes are on the crystal's structure and ground state.", "The magnetic order is undecided, since the lowest states are too close to rank with confidence."]}, "run_times": {"this_property": ["Our DFT code, r²SCAN single point with Bader charges (8 atoms, 500 k-points, spin-polarised): 1.9 min on 4 vCPUs (AMD EPYC)."]}}